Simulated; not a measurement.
{"formula": "Sc4CuAuC2", "space_group": "P-6m2", "property": "optical response and colour of a metal", "method": {"name": "r²SCAN", "program": "dft", "known_error": "In our tests on 21 metals, its reflectance near 633 nm missed the measured one by 4 percentage points in the median, but by 19 to 28 in copper, TiN and AuAl₂, and in an earlier test by 38 in VN."}, "notes": ["The spectrum is that of independent particles, without local fields or spin–orbit coupling. The free electrons' damping isn't calculated, but taken as 0.1 eV. The transitions between bands are smeared by 0.1 eV, and their lifetimes, which would smooth peaks and dips, are left out.", "A reflectance is a flat surface's at normal incidence, and the colour is that of its mirror reflection in daylight. They and ε are means over polarisations. The film is free-standing and has that mean ε, and the sunlight is AM1.5G. The sphere is far smaller than the wavelength, and a value for a range is a mean over photon energy.", "These are the figures of the magnetic order that is given, and can change much with that order. The plasma energy and colour can be far off if the moments are false.", "The lowest plasmon is taken as the first energy at which ε₁ rises through zero with an ε₂ under 2, or under 5 if that zero is sharp. The strongest peak of energy loss can lie far higher. Over 8 eV ε₁ often grazes zero, so the plasmon can be many eV wide, and another zero could have counted. Its energy hasn't been tested against measurement."], "caution": "The crystal's structure or ground state is in some doubt; see the notes after the results.", "values": {"unscreened_plasma_energy_of_free_electrons_eV": 2.92, "least_unscreened_plasma_energy_over_polarisations_eV": 2.22, "polarisation_of_plasmon_and_onset": "across c", "lowest_plasmon_eV": 12.74, "interband_onset_eV": null, "reflectance_percent": {"450 nm": 56, "550 nm": 52, "633 nm": 49, "650 nm": 48}, "permittivity_at_633_nm": {"ε1": 15, "ε2": 19}, "interband_ε2": {"0.5 eV": 51, "0.75 eV": 28, "1 eV": 8.2, "1.25 eV": 8.4, "1.5 eV": 6.8, "2 eV": 20, "3 eV": 13, "5 eV": 4.6}, "colour_CIELAB": {"L*": 77, "a*": -1, "b*": -3, "C*": 3}, "sunlight_absorbed_by_an_opaque_piece_percent": 51, "daylight_through_a_10_nm_film_percent": 19, "width_of_hyperbolic_range_eV": 0.0, "absorption_of_a_small_sphere_in_water_um2_per_um3": {"400 to 700 nm": 12, "700 to 1350 nm": 7.0}, "mean_interband_ε2_from_800_to_2500_nm": 18}, "structure": {"cell": {"a": 3.393, "c": 13.067}, "sites": [["Sc", "2g", 0, 0, 0.3352], ["Sc", "2h", "1/3", "2/3", 0.1511], ["Cu", "1a", 0, 0, 0], ["Au", "1d", "1/3", "2/3", 0.5], ["C", "2i", "2/3", "1/3", 0.2461]], "relaxed_in": "r²SCAN", "starting_structure": "a calculated one from the Open Quantum Materials Database"}, "ground_state": {"method": "r²SCAN", "program": "dft", "energy_above_hull_meV_per_atom": 112, "magnetic_order": "ferromagnetic", "kind_of_order_is_decided_in_this_method": false}, "notes_on_the_results": {"notes": ["The free electrons' plasma energy is 2.92 eV (3.2 across c and 2.2 along c). The plasmon is given for light polarised across c, where the crystal conducts best. That polarisation's ε₁ first rises through zero at 1.11 eV, but with an ε₂ of 8.3 that is too damped to count as a plasmon. The lowest zero that is sharp, or has little loss, is the plasmon at 12.74 eV.", "Up to 8 eV, the mean ε₂ of the transitions between bands has local peaks of 23 at 2.3 eV and 7.3 at 5.6 eV. For light polarised across c, the ε₂ of the transitions between bands is already over 1 at 0.3 eV, the lowest energy that is looked at, so no onset is given. A clear window, in which it stays under 1 just above the plasmon, is looked for only where the plasmon lies under 5 eV.", "Between 0.5 and 5 eV, a small sphere of it in water absorbs with its most prominent peak at 4.80 eV, where its cross-section for each volume is 80 μm² per μm³ and ε is −1.1 + 4.9i. The sphere's plasmon needs ε₁ near −3.5 and a small ε₂.", "From 3.81 eV to 4.39 eV, ε₁ is negative for one polarisation and positive for another, and that is the widest of several such stretches. But to count as hyperbolic it has to be larger in size than ε₂ in both, and no such range is 0.05 eV wide. Within that stretch it comes nearest at 4.12 eV, where ε is −1.2 + 7.7i across c and 2.4 + 7.1i along c.", "The remaining notes are on the crystal's structure and ground state.", "The magnetic order is undecided, since the lowest states are too close to rank with confidence. DFT often gives a metal weak moments that the real one lacks, so this one's may not be real."]}, "run_times": {"this_property": ["r²SCAN single point with independent-particle optics (8 atoms, 900 k-points, 107 bands, k·p interpolation between the k-points, spin-polarised): 4.9 min on 4 vCPUs (Intel Xeon)."]}}